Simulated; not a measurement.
{"material": "amorphous SiO₂/largely crystalline HfO₂ with an oxide layer of 75% B and 25% Zr", "family": "dipole layers between amorphous silica and largely crystalline hafnia", "design": {"dopant": "B", "codopant": "Zr", "share": 25}, "added_cations_1e14_per_cm2": {"B": 5.44, "Zr": 1.81}, "method": "Learned potentials made this structure. NEP89 quenched the two films, and PET-MAD relaxed them, and then, with every mass set to 25 u, melted the middle of the stack at 5000 K, held it at 3200 K for 4.5 ps, cooled it to 1400 K in 9 ps and then to 100 K, and relaxed it. r²SCAN at 500 eV (PAW, Γ point, dipole correction) then relaxed it for up to 12 steps, towards 0.12 eV/Å. Atoms tagged 0 stayed where the potentials put them, and those tagged 2 moved as one body. The undoped stacks' and crystalline oxides' values were calculated beforehand in the DFT code, with the same PAW files. A threshold shift is the vacuum step of a blank, which is the same stack with a layer of HfO₂, less this stack's.", "check_against_measurements": "This method missed its check: for six elements, differences between mean shifts were 0.32 V off, where 0.25 was allowed and predicting no change gives 0.44. That supports a large change's direction, and not its size. The other quantities are unchecked. No measured shift was compared for B. No measured shift was compared for Zr.", "limits": "There is no silicon channel, gate metal or fixed charge, and the layer was put at the interface by hand. The potentials have no explicit long-range electrostatics. PET-MAD's energies favour large dipoles more than r²SCAN's do, so it probably exaggerates differences between layers. The slab's free faces can set its gap. The melt's height is fixed by an assumed volume for each oxide, which the added thickness mostly repeats.", "note": "This is one small glass. Its step scatters from glass to glass by 0.6 to 1.2 V, depending on the layer, so only the mean of many is a prediction. A state's shares are as the DFT code divides it among the atoms, and another division would give other shares.", "zero_of_the_shifts": "The blank only adds HfO₂ to HfO₂, which should shift nothing, yet its vacuum step lies 0.26 ± 0.05 V from that of the stack with no layer, for an unknown cause. So the zero of these shifts is unsure by about that much, and those from the blank were mostly more negative than the measured ones. This layer's mean shift is negative from the blank and positive from the stack with no layer, so the calculation doesn't show which way it moves a threshold.", "threshold_shift_of_all_cells_V": {"mean": -0.006, "standard_error": 0.083, "cells": 126, "mean_from_the_stack_with_no_layer": 0.252}, "r2SCAN": {"vacuum_step_hafnia_less_silica_eV": -3.723, "slab_gap_eV": 0.505, "highest_filled_state_shares": {"O": 0.93, "Si": 0.07, "Hf": 0.0, "Zr": 0.0, "B": 0.0}, "lowest_empty_state_shares": {"O": 0.4, "Si": 0.0, "Hf": 0.6, "Zr": 0.0, "B": 0.0}, "threshold_shift_V": 2.353, "largest_force_left_eV_per_angstrom": 0.075, "dopants": {"B": {"effective_coordination_number": 2.96, "oxygen_bond_angstrom": 1.372, "share_of_its_oxygens_on_Si": 0.33, "share_of_its_oxygens_on_Hf": 0.47}, "Zr": {"effective_coordination_number": 3.7, "oxygen_bond_angstrom": 1.985, "share_of_its_oxygens_on_Si": 0.88, "share_of_its_oxygens_on_Hf": 0.12}}, "Si_O_Si_bridges": 42, "oxygens_on_one_Si": 12, "O_O_bonds": 0}, "structure_from_the_learned_potentials": {"cell_angstrom": [10.5, 10.5, 29.0], "elements": "O O Si O O O O Si Si O O Si O O O Si O O Si Si Si O O Si O O O Si O O Si Si O O O O O Si Si O O O Si Si O O Si O O Si O O O O O O O O O Si O Si Si O O O O Si Si O O Si Hf O O O Hf Hf O O O Hf O Hf O Hf Hf O O Hf Hf O O O O Hf O O O O Hf Hf O Hf Hf O O O O O O O O O Hf Hf Hf Hf O O O O O Hf O O Hf O O O O Hf O O O Hf Hf O O O Hf O O O O Zr O O B B Zr O O B O O B B B O O O O O O", "tags": "100010111010110001101101111100110011101101010001000101011110010100001000112212121111212222222122211212122112112211121222122111111112122211221221111111111111111111111", "positions_angstrom": [[7.474, 2.137, 10.114], [0.514, 7.755, 8.129], [7.578, 5.099, 6.168], [5.448, 2.96, 7.522], [8.024, 10.088, 10.484], [6.96, 9.418, 5.95], [8.59, 9.234, 15.605], [10.453, 5.159, 13.999], [3.316, 0.138, 9.686], [1.35, 4.02, 5.583], [1.047, 1.53, 12.905], [0.034, 3.964, 6.568], [2.343, 0.779, 10.877], [2.075, 9.03, 15.916], [3.249, 5.728, 5.814], [6.077, 6.374, 8.421], [7.47, 6.648, 5.594], [9.979, 6.349, 9.985], [7.894, 0.727, 9.348], [3.808, 7.034, 6.578], [4.736, 3.216, 13.257], [8.033, 2.785, 12.682], [5.039, 7.69, 5.749], [7.188, 9.949, 11.861], [0.268, 7.8, 12.202], [8.215, 6.735, 11.829], [5.67, 3.33, 11.903], [4.085, 6.036, 12.888], [6.71, 7.757, 7.854], [0.316, 5.029, 7.759], [6.878, 2.288, 11.617], [2.272, 2.028, 11.879], [4.504, 6.445, 7.952], [2.979, 3.756, 7.654], [1.761, 2.468, 16.146], [4.509, 9.808, 10.281], [10.327, 5.272, 12.401], [4.164, 3.02, 8.479], [9.819, 6.601, 11.568], [8.214, 9.936, 13.134], [4.05, 3.232, 5.331], [1.942, 5.716, 9.475], [5.555, 2.891, 5.915], [8.928, 10.369, 14.498], [9.461, 0.794, 8.762], [3.743, 1.508, 8.887], [9.966, 0.881, 7.232], [6.397, 8.574, 11.808], [0.534, 10.145, 6.92], [2.902, 4.169, 6.063], [2.411, 9.718, 8.659], [6.254, 6.417, 10.04], [6.595, 4.036, 5.403], [4.111, 4.64, 13.73], [0.008, 2.388, 6.955], [8.091, 7.144, 18.094], [5.66, 6.346, 12.631], [2.011, 3.455, 11.114], [3.346, 5.75, 11.505], [0.559, 6.25, 8.77], [9.084, 4.483, 6.002], [6.638, 7.008, 11.506], [1.488, 8.949, 7.573], [4.167, 4.036, 9.75], [8.576, 0.774, 6.422], [6.12, 1.372, 5.74], [6.996, 5.216, 7.703], [7.029, 0.372, 6.676], [2.823, 4.717, 10.399], [2.605, 8.134, 6.687], [6.599, 0.377, 8.301], [6.583, 7.89, 6.23], [1.692, 2.058, 18.153], [3.055, 7.213, 17.998], [6.532, 5.45, 23.661], [1.612, 0.202, 21.855], [4.444, 3.753, 19.523], [2.724, 8.949, 22.137], [8.865, 4.891, 14.545], [9.389, 3.7, 21.657], [7.138, 5.105, 16.019], [1.749, 5.435, 18.156], [8.353, 3.512, 17.984], [9.702, 3.694, 19.574], [4.089, 1.952, 23.626], [1.67, 8.856, 18.114], [0.137, 0.199, 23.242], [4.142, 0.203, 21.661], [9.338, 1.952, 23.617], [2.726, 1.952, 22.146], [7.973, 5.449, 22.133], [9.336, 5.455, 23.613], [6.533, 8.945, 23.662], [5.491, 8.898, 19.282], [1.28, 1.95, 23.669], [5.388, 0.196, 23.246], [4.14, 3.699, 21.662], [8.255, 8.946, 19.965], [0.278, 8.903, 19.696], [6.859, 3.698, 21.854], [4.22, 7.224, 19.573], [5.387, 7.197, 23.24], [0.506, 7.203, 17.878], [5.387, 3.698, 23.247], [7.975, 1.949, 22.139], [8.248, 1.958, 20.034], [3.072, 3.684, 18.202], [1.61, 3.7, 21.856], [5.861, 3.574, 18.021], [2.976, 9.037, 19.919], [9.387, 7.199, 21.65], [6.86, 0.198, 21.852], [1.888, 4.914, 16.245], [8.223, 5.326, 19.924], [7.038, 1.945, 18.432], [0.135, 3.7, 23.245], [7.14, 8.999, 18.168], [2.723, 5.452, 22.14], [1.279, 5.452, 23.663], [9.391, 0.204, 21.654], [3.288, 0.228, 17.823], [4.138, 7.197, 21.656], [6.532, 1.946, 23.666], [4.348, 0.245, 19.614], [5.574, 1.855, 19.824], [0.273, 1.923, 19.76], [9.74, 0.177, 19.528], [8.206, 0.235, 18.089], [4.047, 10.469, 15.623], [5.528, 5.729, 19.222], [3.012, 1.824, 19.941], [0.134, 7.199, 23.237], [0.692, 0.189, 17.972], [1.606, 7.2, 21.845], [4.09, 8.948, 23.612], [7.973, 8.949, 22.132], [7.16, 5.216, 18.122], [5.594, 0.438, 17.519], [6.857, 7.199, 21.844], [1.281, 8.947, 23.662], [9.641, 7.173, 19.505], [9.339, 8.95, 23.607], [4.088, 5.452, 23.617], [3.064, 5.48, 20.004], [0.738, 3.852, 14.492], [7.701, 3.032, 14.56], [0.277, 5.495, 19.751], [0.422, 6.566, 14.638], [4.36, 0.22, 16.918], [7.964, 5.78, 15.194], [1.405, 8.032, 13.838], [2.348, 10.25, 13.938], [6.554, 8.326, 16.349], [2.826, 9.944, 15.247], [0.06, 10.254, 14.223], [8.499, 1.317, 15.099], [1.131, 0.461, 13.693], [1.519, 3.73, 15.667], [7.657, 8.204, 15.596], [6.342, 0.816, 12.074], [5.773, 2.761, 14.451], [3.167, 7.201, 13.58], [8.035, 7.081, 14.897], [3.54, 2.204, 12.893], [0.534, 3.721, 18.077]]}, "structure_after_r2SCAN": {"cell_angstrom": [10.5, 10.5, 29.0], "elements": "O O Si O O O O Si Si O O Si O O O Si O O Si Si Si O O Si O O O Si O O Si Si O O O O O Si Si O O O Si Si O O Si O O Si O O O O O O O O O Si O Si Si O O O O Si Si O O Si Hf O O O Hf Hf O O O Hf O Hf O Hf Hf O O Hf Hf O O O O Hf O O O O Hf Hf O Hf Hf O O O O O O O O O Hf Hf Hf Hf O O O O O Hf O O Hf O O O O Hf O O O Hf Hf O O O Hf O O O O Zr O O B B Zr O O B O O B B B O O O O O O", "tags": "100010111010110001101101111100110011101101010001000101011110010100001000112212121111212222222122211212122112112211121222122111111112122211221221111111111111111111111", "positions_angstrom": [[7.459, 2.07, 10.144], [0.514, 7.755, 8.129], [7.578, 5.099, 6.168], [5.448, 2.96, 7.522], [7.951, 10.0, 10.431], [6.96, 9.418, 5.95], [8.663, 8.877, 15.383], [10.385, 4.837, 13.848], [3.482, 0.045, 9.621], [1.35, 4.02, 5.583], [1.026, 1.288, 12.763], [0.034, 3.964, 6.568], [2.535, 0.609, 10.89], [1.918, 8.719, 15.772], [3.249, 5.728, 5.814], [6.077, 6.374, 8.421], [7.47, 6.648, 5.594], [9.886, 6.279, 9.907], [7.887, 0.686, 9.331], [3.808, 7.034, 6.578], [4.706, 3.06, 13.308], [7.982, 2.577, 12.718], [5.039, 7.69, 5.749], [7.033, 9.83, 11.745], [0.189, 7.55, 12.147], [8.132, 6.582, 11.823], [5.626, 3.215, 11.955], [4.064, 5.855, 12.955], [6.71, 7.757, 7.854], [0.316, 5.029, 7.759], [6.815, 2.159, 11.62], [2.292, 1.864, 11.818], [4.504, 6.445, 7.952], [2.979, 3.756, 7.654], [1.52, 1.991, 15.949], [4.724, 9.753, 10.077], [10.172, 5.024, 12.273], [4.164, 3.02, 8.479], [9.703, 6.404, 11.489], [8.089, 9.785, 13.022], [4.05, 3.232, 5.331], [1.889, 5.686, 9.563], [5.555, 2.891, 5.915], [8.882, 10.108, 14.346], [9.461, 0.794, 8.762], [3.743, 1.508, 8.887], [9.966, 0.881, 7.232], [6.297, 8.429, 11.803], [0.534, 10.145, 6.92], [2.902, 4.169, 6.063], [2.411, 9.718, 8.659], [6.207, 6.321, 10.032], [6.595, 4.036, 5.403], [4.171, 4.497, 13.855], [0.008, 2.388, 6.955], [7.837, 6.658, 17.951], [5.611, 6.185, 12.623], [1.983, 3.28, 11.046], [3.212, 5.524, 11.653], [0.559, 6.25, 8.77], [9.084, 4.483, 6.002], [6.561, 6.879, 11.499], [1.488, 8.949, 7.573], [4.15, 4.025, 9.765], [8.576, 0.774, 6.422], [6.12, 1.372, 5.74], [6.996, 5.216, 7.703], [7.029, 0.372, 6.676], [2.765, 4.606, 10.413], [2.605, 8.134, 6.687], [6.599, 0.377, 8.301], [6.583, 7.89, 6.23], [1.449, 1.562, 17.942], [2.816, 6.721, 17.814], [6.314, 4.934, 23.485], [1.395, -0.314, 21.679], [4.212, 3.255, 19.347], [2.506, 8.433, 21.961], [8.853, 4.564, 14.53], [9.172, 3.184, 21.481], [7.046, 4.79, 15.889], [1.517, 4.941, 17.976], [8.119, 3.013, 17.778], [9.465, 3.192, 19.381], [3.872, 1.436, 23.449], [1.44, 8.36, 17.911], [-0.08, -0.318, 23.066], [3.925, -0.314, 21.485], [9.121, 1.435, 23.44], [2.509, 1.436, 21.97], [7.756, 4.933, 21.957], [9.119, 4.938, 23.436], [6.316, 8.429, 23.486], [5.238, 8.381, 19.098], [1.063, 1.434, 23.493], [5.171, -0.32, 23.07], [3.923, 3.183, 21.486], [8.042, 8.443, 19.812], [0.055, 8.398, 19.516], [6.642, 3.181, 21.678], [3.976, 6.732, 19.39], [5.169, 6.681, 23.064], [0.265, 6.711, 17.691], [5.17, 3.182, 23.071], [7.758, 1.433, 21.963], [8.022, 1.472, 19.863], [2.839, 3.153, 18.045], [1.392, 3.184, 21.68], [5.634, 3.087, 17.865], [2.737, 8.539, 19.743], [9.17, 6.682, 21.474], [6.642, -0.318, 21.676], [1.729, 4.409, 16.109], [7.982, 4.807, 19.752], [6.813, 1.451, 18.261], [-0.083, 3.184, 23.069], [6.908, 8.512, 18.014], [2.506, 4.935, 21.963], [1.062, 4.936, 23.487], [9.174, -0.313, 21.478], [3.074, -0.198, 17.657], [3.92, 6.681, 21.479], [6.315, 1.43, 23.49], [4.119, -0.234, 19.447], [5.354, 1.367, 19.672], [0.045, 1.435, 19.571], [9.524, -0.322, 19.35], [7.982, -0.266, 17.953], [3.934, 10.07, 15.484], [5.277, 5.246, 19.029], [2.776, 1.312, 19.792], [-0.083, 6.683, 23.061], [0.455, -0.313, 17.807], [1.389, 6.684, 21.669], [3.872, 8.431, 23.436], [7.756, 8.432, 21.955], [6.922, 4.724, 17.949], [5.384, -0.04, 17.429], [6.64, 6.683, 21.668], [1.064, 8.43, 23.486], [9.412, 6.682, 19.32], [9.121, 8.434, 23.431], [3.871, 4.936, 23.441], [2.827, 4.973, 19.829], [0.634, 3.476, 14.272], [7.664, 2.716, 14.587], [0.035, 4.995, 19.573], [0.436, 6.195, 14.522], [4.171, -0.208, 16.782], [7.925, 5.456, 15.092], [1.332, 7.735, 13.735], [2.272, 9.96, 13.794], [6.552, 8.107, 16.109], [2.696, 9.61, 15.08], [-0.002, 10.013, 14.036], [8.469, 0.991, 15.102], [1.076, 0.204, 13.516], [1.345, 3.266, 15.462], [7.681, 7.915, 15.394], [6.234, 0.706, 12.05], [5.73, 2.484, 14.468], [3.166, 7.028, 13.663], [8.017, 6.742, 14.775], [3.447, 2.129, 12.958], [0.29, 3.232, 17.881]]}, "run_times": ["melt and quench of 2 cells with the learned potential PET-MAD, 64 runs (165 atoms): 2,003 to 8,393 s each on 4 vCPUs (AMD EPYC, Intel Xeon).", "r²SCAN relaxation, 128 runs (165 atoms): 113 to 844 s each on 16 vCPUs (AMD EPYC, Intel Xeon).", "HSE06 single point, 4 runs (165 atoms): 447 to 680 s each on 16 vCPUs (AMD EPYC, Intel Xeon)."]}